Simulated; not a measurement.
{"formula": "La2CuP2O", "space_group": "C2/m", "property": "band gap under pressure", "method": {"name": "r²SCAN, from cells of slightly less and more volume with the shape and atoms relaxed, at 0 K", "program": "dft", "known_error": "In our tests of r²SCAN on nine mostly stiff crystals without moments, the gap's dE/d ln V was on average 1.0 eV from the measured one and its dE/dP 7 meV per GPa, though a soft crystal's error per GPa can be many times that."}, "notes": ["The remaining notes are on the crystal's structure and ground state.", "r²SCAN puts Cu's and Ag's filled d levels too high, so such a compound's gap is typically 0.6 to 1.1 eV too narrow, and can close."], "caution": "Some of these results are doubtful; see the notes after them.", "structure": {"cell": {"a": 15.122, "b": 4.153, "c": 10.043, "beta": 129.88}, "sites": [["La", "4i", 0.1287, 0, 0.4516], ["La", "4i", 0.173, 0, 0.1131], ["Cu", "4i", 0.4056, 0, 0.1897], ["P", "4i", 0.1437, 0, 0.7737], ["P", "4i", 0.4651, 0, 0.8632], ["O", "4i", 0.2776, 0, 0.424]], "relaxed_in": "r²SCAN", "starting_structure": "a guess, made by putting other elements into another crystal's structure, and relaxing or resizing it with learned potentials"}, "values": {"gap_slope_with_pressure_meV_per_GPa": -0.3, "gap_slope_with_log_volume_eV": 0.03, "least_direct_gap_slope_with_log_volume_eV": -0.17, "hydrostatic_bulk_modulus_GPa": 89.8}, "ground_state": {"method": "r²SCAN", "program": "dft", "energy_above_hull_meV_per_atom": 0, "band_gap_eV": 0.07, "magnetic_order": "none"}, "notes_on_the_results": {"notes": ["With 1% less and more volume (steps of 0.01 in ln V), and the shape and atoms relaxed, the pressure changes by +0.92 and −0.88 GPa, which is a bulk modulus of 89.8 GPa. Each 1% of volume changes a by 0.31%, b by 0.22% and c by 0.34%, and the angles too.", "The r²SCAN gap changes by −1 meV when squeezed and by 0 meV when stretched, so dE/d ln V is 0.03 eV and dE/dP is −0.3 meV per GPa.", "The least direct gap changes by +1 meV when squeezed and by −2 meV when stretched, so its dE/d ln V is −0.17 eV and its dE/dP is 1.9 meV per GPa.", "A slope of under 1 eV in the volume is within the method's error, so even its sign is unsure."]}, "run_times": {"this_property": ["r²SCAN relaxation in a fixed cell, 7 runs (12 atoms, 160 k-points): from 11 s (1 step) to 30 s (6 steps) on 16 vCPUs (AMD EPYC), summing to 2.4 min.", "r²SCAN single point with band energies, 3 runs (12 atoms, 96 k-points, bands at 172 k-points): 16 to 18 s each on 16 vCPUs (AMD EPYC), summing to 52 s.", "Together these used 52 vCPU-minutes."]}}